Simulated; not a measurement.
{"formula": "BaSnO3", "space_group": "Pm-3m", "property": "point defect", "of": {"defect": "interstitial H"}, "method": {"name": "HSE06 supercell at one k-point, with the atoms relaxed from where r²SCAN left them after a search in PBEsol, and corrected for its size, with r²SCAN's changes of energy in a larger supercell of 130 atoms", "program": "VASP 6.6.1, with our DFT code for the band gap and the permittivities, and pydefect 0.10.1 for the correction", "known_error": "Hydrogen's levels were 0.09 eV from measured ones on average in eight semiconductors; those tests had no larger supercell and no relaxation in the hybrid."}, "notes": ["Charges from +1 to −1 were calculated, in a supercell of 60 atoms whose images lie 10.1 Å apart. There, at one mean-value k-point, away from Γ, VASP relaxed nine defect structures with PBEsol, and then, with r²SCAN, the best at each charge that the defect held. A relaxation stops, often at its first step in the second functional, once it is predicted to gain under 4 meV more in the first or 8 meV in the second, and that gain is counted. One that runs out of steps may have up to 50 meV left. The size correction (after Kumagai and Oba) uses a static permittivity of 18.3.", "Only its likeliest places were calculated, so a lower one may have been missed. Only the nearest neighbours are listed, so longer bonds may be left out.", "The remaining notes are on the crystal's structure and ground state.", "The gap of an oxide of Zn, Cd, In or tetravalent Sn in r²SCAN is often half the real one."], "caution": "Some of these results are doubtful; see the notes after them.", "values": {"host_band_gap_eV": 2.51, "stable_charges": [1, 0], "transition_levels": [{"charges": "+1/0", "above_valence_band_eV": 2.51, "below_conduction_band_eV": 0.0, "kind": "shallow donor"}]}, "structure": {"cell": {"a": 4.131}, "sites": [["Ba", "1a", 0, 0, 0], ["Sn", "1b", 0.5, 0.5, 0.5], ["O", "3c", 0, 0.5, 0.5]], "relaxed_in": "r²SCAN", "starting_structure": "a measured one from the Crystallography Open Database"}, "ground_state": {"method": "r²SCAN", "program": "our DFT code", "energy_above_hull_meV_per_atom": 0, "magnetic_order": "none"}, "notes_on_the_results": {"notes": ["VASP then relaxed the perfect cell and two of the defect's structures in HSE06, on the same lattice. The perfect cell's atoms hardly moved. The valence-band top is the perfect cell's highest level, moved by r²SCAN's step from its k-point to the true top, and the gap of 2.5 eV is HSE06's by our DFT code. These values leave out spin–orbit coupling, which hardly changes the ground state's gap.", "With r²SCAN, VASP also relaxed the states that are stable or nearly so in a larger supercell, of 130 atoms whose images lie 13.1 Å apart, and corrected them likewise. That changed their energies by −0.03 eV at +1. HSE06 wasn't run in that cell, and its energies at those charges are given the same changes.", "As the Fermi level rises through the gap, the defect's charge goes from +1 to 0. (+1/0) is shallow: no deeper state of its electron was found, and a hydrogen-like model with a calculated band mass of 0.2 free-electron masses binds it by under 0.01 eV. No negative state was found to be stable in the gap.", "Counting from the valence-band top, the study from r²SCAN's energies, in the same gap, has (+1/0) shallow, under 0.01 eV from the conduction-band bottom by a hydrogen-like model.", "At a charge of +1, it has 1 O at 0.97 Å.", "In HSE06 some of the charge is in a band at a charge of 0, so that state is left out.", "The defect's own relaxation in HSE06 gained 0.02 eV at +1.", "From H₂ gas at 1000 K and 1 bar, whatever else that would form, H⁺ costs −1.45 eV with the Fermi level at the valence-band top.", "These further numbers aren't settled. A state at a charge of 0 isn't counted, since some of the charge is in a band. If it is counted, then by HSE06's own states, at +1 and 0, (+1/0) lies 1.07 eV inside the conduction band. The energy of so spread an electron depends on the cell. At its one k-point, the perfect crystal's lowest empty level lies 1.33 eV above the conduction-band bottom, and the electron gains up to 0.15 eV by exchange with itself.", "A shallow level's depth isn't the hybrid's own, since the model takes its mass and permittivity from the study in r²SCAN. HSE06 often makes so wide a gap too narrow, by a few tenths of an eV or, in the widest, by over 2 eV, so levels may lie further from one edge or both than is given, and one just inside the true gap may be missed."]}, "run_times": {"this_property": ["Our DFT code, r²SCAN single point (5 atoms, 128 k-points): 4 s on 4 vCPUs (AMD EPYC).", "Our DFT code, HSE06 single point (5 atoms, 128 k-points): 8 s on 16 vCPUs (AMD EPYC).", "Our DFT code, r²SCAN single point with band energies (5 atoms, 256 k-points, bands at 4 k-points): 4 s on 4 vCPUs (AMD EPYC).", "Our DFT code, r²SCAN DFPT Γ-point phonons, permittivity and Born charges with their ground state (5 atoms, 256 k-points, further k-points of its own for the field's response): 19 s on 4 vCPUs (AMD EPYC).", "pydefect, finite-size charge corrections, 11 runs: 2 to 3 s each on 4 vCPUs, summing to 32 s.", "Its runs, timed or not, include those on the perfect crystal, and the semilocal search for the defect's structures."]}}